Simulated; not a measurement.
{"formula": "Ba3SnS4", "space_group": "Pm-3m", "property": "band gap", "method": {"name": "HSE06, without phonons or spin–orbit coupling, but for the values that name the coupling", "program": "dft", "known_error": "In our tests on 150 semiconductors to which it gave 1 to 4 eV, HSE06 missed the measured gap by 0.3 eV on average, and was up to about 1 eV too narrow in ionic ones."}, "notes": ["The change that spin–orbit coupling makes to the gap is from HSE06 made self-consistent with it.", "In our tests on 16 gaps under 4 eV, HSE06 with the coupling was 0.2 eV narrower than measured on average, and it can be 1 eV narrower in an ionic crystal."], "caution": "The crystal's structure or ground state is in some doubt; see the notes after the results.", "structure": {"cell": {"a": 6.264}, "sites": [["Ba", "3c", 0, 0.5, 0.5], ["Sn", "1a", 0, 0, 0], ["S", "1b", 0.5, 0.5, 0.5], ["S", "3d", 0.5, 0, 0]], "relaxed_in": "r²SCAN+rVV10", "starting_structure": "a calculated one from the Materials Project"}, "values": {"band_gap_eV": 1.4, "gap_type": "direct", "valence_top_at": "R", "conduction_bottom_at": "R", "least_direct_gap_eV": 1.4, "band_gap_with_spin_orbit_eV": 1.07, "least_direct_gap_with_spin_orbit_eV": 1.07}, "ground_state": {"method": "r²SCAN+rVV10", "program": "dft", "energy_above_hull_meV_per_atom": 85, "band_gap_eV": 1.09, "band_gap_with_spin_orbit_eV": 0.78, "magnetic_order": "none"}, "notes_on_the_results": {"notes": ["The remaining notes are on the crystal's structure and ground state.", "Another structure of this formula, one from OQMD in space group Pmm2, lies 33 meV per atom below the crystal."]}, "run_times": {"this_property": ["HSE06 single point with band energies, 2 runs (8 atoms, bands at 1 k-point): 9 s (3×3×3 k-mesh) and 11 s (54 k-points) on 16 vCPUs (Intel Xeon).", "HSE06+SOC single point with band energies (8 atoms, 3×3×3 k-mesh, bands at 1 k-point): 32 s on 16 vCPUs (Intel Xeon).", "Together these used 14 vCPU-minutes."]}}